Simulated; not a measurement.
{"conductor": "CoAl (CsCl type)", "space_group": "Pm-3m (221)", "shape": "a free-standing wire along [110]", "atoms_in_the_bare_cut's_repeat": "Al51Co51", "nominal_diameter_nm_at_PBEsol's_lattice": 1.91, "series": ["The wires of CoAl (CsCl type) along [110]"], "about": "The ballistic conductance counts the channels that are open along the current, with the atoms at rest. It's the most that this perfect periodic structure could pass, with ideal contacts, and isn't a resistivity: a real line conducts far less once it's longer than a mean free path, and roughness can scatter its surface's states most.", "method": "Plane-wave PAW DFT in VASP, in PBEsol, r²SCAN and RPBE, at 450 eV, with the datasets Al and Co, about 11 Å of vacuum and no dipole correction. The structure is PBEsol's, and in r²SCAN and RPBE it's scaled evenly to that method's own bulk volume, without being relaxed again. The self-consistent run, which gives the work function, has a Gaussian smearing of 0.06 eV, and k-points that span 60 Å or more. In its fixed potential we took the bands and their slopes at 16 k-points in PBEsol. Our own script then continued each level linearly across its cell of that mesh, found the chemical potential at 300 K, and averaged the number of open channels over the electrons' energies. The bulk's values are calculated likewise, along the same direction. The nominal diameter and cross-section are those of a cylinder that holds the conductor's atoms at the bulk's mean volume for an atom. The excess energy is at 0 K, over as much of the bulk crystal as its atoms make. 1 fΩ m² is 10⁻¹⁵ Ω m², and one quantum is 77.5 µS.", "structure_found_by": "Of the round cuts of about this diameter through the crystal, we took the one that breaks the fewest bonds for its girth and keeps near the formula, by a count of bonds and not by DFT. It keeps PBEsol's bulk lattice along its axis, in the shortest repeat. PBEsol relaxed all its atoms, both as cut and from a shaken start with no symmetry. The shaken one ended no lower, to within 23 meV, so PBEsol then relaxed the other. Longer repeats and other packings weren't searched, so it needn't be the lowest form, and a real wire might reconstruct or break up. PBEsol's relaxation has 0.1 eV of smearing, and k-points that span 40 Å or more. With those it also tried a start with parallel moments and one with mixed signs. The cell is 0.416 eV lower with moments, so it was relaxed again with them, and the other methods start from those. Each method's final run also started from larger moments, whose state is taken, with no further relaxation, if it's over 3 meV lower. Another magnetic order may be lower still.", "tests": "Our sums gave free electrons' exact conductance within 1% in one, two and three dimensions, but they can miscount at a node or a small gap, usually upwards, unless the mesh there is very fine. Several metals' bulk conductances are within about 1% of those that a second code, our DFT code, gave by another method, and CoSi's and CuAl2's within 3%. A finer mesh moved most tested bulks' by at most about 1%. In six wires, of Cu, Ru, Mo, NiAl, CoSi and NbAs, a cutoff of 600 eV, 5 Å more vacuum or denser k-points in the self-consistent run moved r²SCAN's conductance by at most 1.3%, its excess energy by 0.2% and its work function by 0.09 eV (2%). Two other settings matter more. ", "lab_check": "The conductance hasn't been checked against measurements. The work functions missed our check, on 24 clean faces of ten elements, in films of 1.5 nm or more, against Derry, Kern and Worth's recommended values (as arXiv:1902.07811 quotes them). On average r²SCAN's were 0.28 eV (5.9%) off, PBEsol's 0.20 eV (4.2%) and RPBE's 0.41 eV (8.7%), mostly too low, where our mark was 5%. Their changes between faces were 38 to 43% off, against a mark of 35%, though about 89% had the right sign.", "results": {"PBEsol": {"ballistic_conductance_along": {"[110]": {"in_quanta_of_2e2_over_h": 12.1, "per_area_of_the_cross_section_per_fOhm_m2": 0.327, "the_bulk's_per_fOhm_m2": 0.436, "over_the_bulk's": 0.749, "percent_in_the_up_spin": 50, "conductivity_over_the_bulk's_if_all_states_had_one_lifetime": 0.297}}, "density_of_states_at_the_chemical_potential_per_eV_and_atom_of_the_conductor": 0.48, "the_bulk's_density_of_states": 0.343, "work_function_eV": 4.38, "excess_energy_eV_per_atom": 0.428, "excess_energy_per_nominal_surface_J_m2": 2.91, "moments_in_the_atoms'_spheres_muB": {"least": -1.09, "most": 1.26, "sum": 1.96}}, "r²SCAN": {"lengths_scaled_by": 0.9994, "ballistic_conductance_along": {"[110]": {"in_quanta_of_2e2_over_h": 11.7, "per_area_of_the_cross_section_per_fOhm_m2": 0.315, "the_bulk's_per_fOhm_m2": 0.379, "over_the_bulk's": 0.829, "percent_in_the_up_spin": 52, "conductivity_over_the_bulk's_if_all_states_had_one_lifetime": 0.51}}, "density_of_states_at_the_chemical_potential_per_eV_and_atom_of_the_conductor": 0.278, "the_bulk's_density_of_states": 0.299, "work_function_eV": 4.28, "excess_energy_eV_per_atom": 0.401, "excess_energy_per_nominal_surface_J_m2": 2.73, "moments_in_the_atoms'_spheres_muB": {"least": -1.7, "most": 1.7, "sum": 0.57}}, "RPBE": {"lengths_scaled_by": 1.0172, "ballistic_conductance_along": {"[110]": {"in_quanta_of_2e2_over_h": 12.0, "per_area_of_the_cross_section_per_fOhm_m2": 0.311, "the_bulk's_per_fOhm_m2": 0.419, "over_the_bulk's": 0.744, "percent_in_the_up_spin": 49, "conductivity_over_the_bulk's_if_all_states_had_one_lifetime": 0.32}}, "density_of_states_at_the_chemical_potential_per_eV_and_atom_of_the_conductor": 0.487, "the_bulk's_density_of_states": 0.374, "work_function_eV": 4.18, "excess_energy_eV_per_atom": 0.359, "excess_energy_per_nominal_surface_J_m2": 2.36, "moments_in_the_atoms'_spheres_muB": {"least": -1.29, "most": 1.42, "sum": 1.99}}}, "agreement_on_the_conductance_per_area": {"[110]": {"range_across_methods_as_percent_of_their_mean": 5, "it_is": "below the bulk's in every method"}}, "inside_the_wire": {"about": "In PBEsol. The shares of the conductance along [110] weigh each state by its projections on the atoms' spheres, which favour d orbitals.", "a_bond_joins_atoms_of_the_ideal_cut_within_A": 2.93, "percent_of_the_bulk's_bonds_lost": 13, "mean_change_in_a_bond's_length_percent": -0.5, "widest_distance_across_between_nuclei_A": 18.5, "percent_of_atoms_that_lost_a_bond": 43, "percent_of_the_conductance_on_those": 65}, "structure_in_PBEsol": {"repeat_A": [[3.9926, 0.0, 0.0]], "currents'_directions": {"[110]": [1.0, 0.0, 0.0]}, "atoms_A": [["Co", 0.0, 7.45, 12.219], ["Al", 1.996, 7.45, 13.629], ["Co", 1.996, 9.422, 12.221], ["Co", 0.0, 7.45, 15.033], ["Co", 1.996, 5.478, 12.22], ["Al", 0.0, 9.426, 13.621], ["Al", 1.996, 7.45, 10.815], ["Al", 0.0, 5.474, 13.62], ["Co", 1.996, 9.432, 15.029], ["Co", 1.996, 5.468, 15.029], ["Al", 0.0, 9.432, 10.807], ["Al", 0.0, 5.467, 10.807], ["Al", 1.996, 7.45, 16.44], ["Co", 0.0, 7.45, 9.414], ["Co", 0.0, 11.393, 12.219], ["Co", 0.0, 3.507, 12.219], ["Al", 1.996, 11.421, 13.611], ["Al", 0.0, 9.447, 16.431], ["Al", 0.0, 5.453, 16.431], ["Al", 1.996, 3.478, 13.611], ["Co", 1.996, 9.426, 9.416], ["Co", 1.996, 5.473, 9.416], ["Al", 1.996, 11.412, 10.821], ["Co", 0.0, 11.395, 15.003], ["Co", 0.0, 3.505, 15.004], ["Al", 1.996, 3.487, 10.821], ["Co", 0.0, 7.45, 17.834], ["Al", 1.996, 7.45, 8.018], ["Co", 0.0, 11.414, 9.423], ["Co", 1.996, 9.449, 17.832], ["Co", 1.996, 5.451, 17.832], ["Co", 0.0, 3.485, 9.422], ["Al", 1.996, 11.46, 16.436], ["Al", 0.0, 9.462, 7.982], ["Al", 0.0, 5.438, 7.982], ["Al", 1.996, 3.44, 16.436], ["Al", 0.0, 13.4, 13.585], ["Al", 0.0, 1.499, 13.585], ["Co", 1.996, 13.393, 12.2], ["Co", 1.996, 1.508, 12.2], ["Al", 0.0, 13.39, 10.818], ["Al", 0.0, 1.509, 10.818], ["Al", 1.996, 11.406, 8.013], ["Al", 1.996, 7.45, 19.236], ["Co", 1.996, 13.395, 14.96], ["Co", 0.0, 11.429, 17.814], ["Co", 0.0, 7.45, 6.643], ["Co", 0.0, 3.47, 17.814], ["Co", 1.996, 1.505, 14.96], ["Al", 1.996, 3.494, 8.013], ["Co", 1.996, 9.439, 6.611], ["Co", 1.996, 5.461, 6.611], ["Al", 0.0, 9.447, 19.212], ["Al", 0.0, 5.453, 19.212], ["Al", 0.0, 13.375, 16.35], ["Al", 0.0, 1.524, 16.351], ["Co", 1.996, 13.369, 9.436], ["Co", 1.996, 1.531, 9.436], ["Al", 1.996, 11.528, 19.287], ["Al", 1.996, 3.372, 19.288], ["Co", 0.0, 11.458, 6.56], ["Co", 0.0, 3.443, 6.56], ["Al", 0.0, 13.442, 7.954], ["Al", 0.0, 1.456, 7.953], ["Co", 1.996, 13.498, 17.777], ["Co", 0.0, 7.45, 20.673], ["Co", 1.996, 1.404, 17.778], ["Al", 1.996, 7.45, 5.29], ["Co", 0.0, 15.318, 12.208], ["Co", 1.996, 9.459, 20.676], ["Co", 1.996, 5.441, 20.676], ["Co", 0.0, -0.419, 12.207], ["Al", 1.996, 15.545, 13.582], ["Al", 1.996, -0.643, 13.583], ["Al", 0.0, 9.481, 5.137], ["Al", 0.0, 5.419, 5.137], ["Co", 0.0, 15.32, 14.955], ["Co", 0.0, -0.42, 14.956], ["Al", 1.996, 15.539, 10.852], ["Al", 1.996, -0.641, 10.852], ["Al", 0.0, 13.446, 19.185], ["Al", 0.0, 1.454, 19.184], ["Co", 0.0, 15.298, 9.475], ["Co", 1.996, 13.264, 6.637], ["Co", 0.0, 11.369, 20.518], ["Co", 0.0, 3.531, 20.518], ["Co", 1.996, 1.638, 6.636], ["Co", 0.0, -0.398, 9.476], ["Al", 1.996, 15.528, 16.329], ["Al", 1.996, 11.363, 5.127], ["Al", 1.996, 3.537, 5.127], ["Al", 1.996, -0.626, 16.33], ["Co", 0.0, 7.451, 3.856], ["Al", 1.996, 7.45, 21.931], ["Co", 1.996, 9.161, 3.782], ["Co", 1.996, 5.738, 3.783], ["Co", 0.0, 15.264, 17.635], ["Co", 0.0, -0.367, 17.636], ["Al", 1.996, 15.341, 8.116], ["Al", 0.0, 9.516, 21.935], ["Al", 0.0, 5.385, 21.934], ["Al", 1.996, -0.438, 8.114]], "their_moments_muB": [0.0, 0.0, 0.04, 0.0, 0.02, 0.0, 0.0, 0.0, 0.02, 0.02, 0.0, 0.0, 0.0, 0.05, -0.01, -0.03, 0.0, 0.0, 0.0, 0.0, 0.1, 0.09, 0.0, -0.02, 0.0, 0.0, 0.0, 0.0, 0.02, 0.02, -0.01, 0.0, 0.0, 0.0, 0.0, 0.0, 0.0, 0.0, -0.03, 0.0, 0.0, 0.0, 0.0, 0.0, -0.1, 0.01, 0.02, -0.02, 0.08, 0.0, 0.08, 0.07, 0.0, 0.0, 0.01, -0.01, 0.05, 0.04, 0.0, 0.0, -0.34, -0.33, 0.01, 0.01, -0.24, 0.0, 0.22, -0.02, 0.03, -0.06, 0.07, -0.09, 0.0, 0.0, -0.01, -0.01, -0.26, 0.25, 0.0, 0.0, 0.01, -0.01, 0.01, -0.74, -0.21, 0.18, -0.72, 0.0, 0.02, -0.01, -0.01, -0.02, 1.27, 0.0, 1.25, 1.25, -1.1, 1.1, 0.0, 0.0, 0.0, 0.0]}, "run_times": ["PBEsol relaxation of a bulk crystal, in VASP (2 atoms): 5 s on 16 vCPUs (AMD EPYC).", "PBEsol bands of a bulk crystal, in VASP (2 atoms): 82 s on 16 vCPUs (AMD EPYC).", "r²SCAN relaxation of a bulk crystal, in VASP, 2 runs (2 atoms): 16 to 30 s each on 16 vCPUs (AMD EPYC).", "r²SCAN bands of a bulk crystal, in VASP (2 atoms): 194 s on 16 vCPUs (AMD EPYC).", "RPBE relaxation of a bulk crystal, in VASP, 2 runs (2 atoms): 6 to 12 s each on 16 vCPUs (AMD EPYC).", "RPBE bands of a bulk crystal, in VASP (2 atoms): 70 s on 16 vCPUs (AMD EPYC).", "PBEsol relaxation of a wire, in VASP, 4 runs (102 atoms): 6,471 to 24,983 s each on 32 vCPUs (AMD EPYC, Intel Xeon).", "PBEsol single point of a wire, in VASP, 3 runs (102 atoms): 12,327 to 14,164 s each on 32 vCPUs (Intel Xeon).", "PBEsol bands of a wire, in VASP (102 atoms): 19,424 s on 32 vCPUs (AMD EPYC).", "PBEsol single point of a bulk crystal, in VASP (2 atoms): 14 s on 16 vCPUs (AMD EPYC).", "r²SCAN bands of a wire, in VASP (102 atoms): 36,161 s on 32 vCPUs (AMD EPYC).", "r²SCAN single point of a wire, in VASP (102 atoms): 19,725 s on 32 vCPUs (AMD EPYC).", "r²SCAN single point of a bulk crystal, in VASP (2 atoms): 35 s on 16 vCPUs (Intel Xeon).", "RPBE bands of a wire, in VASP (102 atoms): 19,366 s on 32 vCPUs (AMD EPYC).", "RPBE single point of a wire, in VASP (102 atoms): 9,451 s on 32 vCPUs (AMD EPYC).", "RPBE single point of a bulk crystal, in VASP (2 atoms): 23 s on 16 vCPUs (AMD EPYC)."]}